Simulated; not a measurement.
{"material": "amorphous Si₇₀Sr₂₄Al₆ oxynitride with 68% N", "nominal_atomic_percent": {"Al": 2.62, "N": 38.32, "O": 18.03, "Si": 30.55, "Sr": 10.48}, "how_its_cells_were_made": "The learned potential PET-MAD-S 1.6 cooled 6 melts of about 101 atoms (starting temperature 3800 to 4000 K) at 83 to 89 K/ps, with its pressure corrected to DFT's, to 45% of their starting temperature, and then to 300 K in a few ps. VASP, in r²SCAN+rVV10 without spin, then relaxed each glass's atoms and volume at 0 K. Springs kept the hot anions from pairing. So fast a quench leaves more disorder than a real glass has, and the composition may really crystallise or unmix.", "cell": "Number 3 of 6. One cell's values scatter about the glass's.", "atoms_in_the_cell": {"Al": 2, "N": 38, "O": 17, "Si": 30, "Sr": 11}, "structure": {"method": "A learned potential's quench, last relaxed in r²SCAN+rVV10 by our DFT code.", "cubic_cell_side_angstrom": 10.989, "positions_angstrom": {"Al": [[7.42, 2.45, 2.86], [8.16, 5.42, 7.17]], "N": [[9.76, 3.56, 4.87], [7.8, 7.3, 7.11], [2.88, 0.0, 7.47], [2.58, 3.8, 4.67], [8.68, 8.23, 4.49], [3.87, 7.93, 3.14], [2.44, 6.54, 5.09], [4.01, 3.23, 9.23], [2.54, 5.47, 2.44], [7.72, 10.57, 3.5], [6.62, 4.08, 2.91], [8.99, 8.03, 1.68], [7.35, 4.83, 5.59], [6.17, 1.42, 1.92], [1.92, 1.44, 9.82], [3.52, 1.32, 0.75], [10.04, 0.91, 4.68], [7.47, 5.13, 0.48], [8.51, 3.46, 7.34], [4.98, 6.07, 1.59], [6.96, 9.94, 0.75], [0.14, 1.09, 7.56], [7.93, 10.48, 6.06], [6.72, 2.89, 9.5], [9.99, 6.08, 6.02], [9.21, 2.3, 2.3], [7.42, 2.04, 4.84], [4.85, 3.93, 0.54], [4.9, 5.64, 4.51], [6.75, 6.79, 3.37], [5.78, 9.04, 4.96], [2.18, 4.0, 0.24], [3.38, 9.99, 10.14], [1.7, 1.01, 5.23], [4.89, 10.42, 2.63], [7.3, 7.73, 10.24], [0.96, 2.69, 3.14], [0.69, 9.78, 5.91]], "O": [[3.42, 9.96, 4.96], [0.32, 6.0, 10.4], [2.22, 2.71, 7.43], [5.38, 10.17, 8.28], [3.69, 1.69, 3.51], [5.75, 5.53, 9.39], [9.55, 3.08, 9.83], [3.86, 4.8, 6.84], [2.99, 6.31, 10.81], [9.08, 5.82, 3.34], [0.38, 5.29, 3.67], [1.17, 7.92, 2.85], [8.25, 5.27, 8.99], [3.42, 8.35, 7.88], [1.97, 5.01, 8.6], [9.36, 9.56, 10.48], [1.16, 10.59, 0.78]], "Si": [[10.26, 2.36, 3.62], [8.2, 3.47, 9.02], [4.5, 9.33, 3.9], [3.0, 2.63, 10.63], [1.76, 1.21, 8.1], [8.18, 3.32, 5.68], [6.54, 5.18, 4.17], [5.46, 3.93, 9.89], [2.25, 10.51, 5.89], [3.55, 5.16, 1.02], [1.62, 4.33, 3.32], [2.43, 0.14, 10.93], [8.33, 0.6, 4.83], [8.33, 7.25, 3.0], [6.61, 10.74, 2.19], [5.06, 6.73, 3.14], [1.76, 5.33, 10.25], [8.16, 8.77, 0.36], [7.4, 9.42, 4.8], [2.27, 2.17, 4.2], [0.14, 0.48, 5.97], [6.14, 4.77, 1.43], [10.02, 5.2, 4.53], [3.43, 5.16, 5.23], [7.22, 6.07, 10.12], [3.74, 9.82, 8.49], [2.36, 7.02, 3.42], [4.49, 1.09, 2.21], [3.12, 3.94, 8.0], [8.89, 7.36, 5.9]], "Sr": [[5.24, 7.22, 6.78], [9.78, 4.58, 0.98], [1.3, 7.5, 6.96], [10.91, 3.63, 7.56], [10.2, 0.97, 10.96], [4.87, 8.25, 0.26], [5.71, 0.76, 10.31], [10.65, 9.65, 3.41], [7.9, 9.43, 8.39], [0.4, 8.21, 0.48], [5.43, 0.5, 6.16]]}}, "density": {"method": "The volume that VASP's r²SCAN+rVV10 gave after the learned potential's quench.", "known_error": "It was 4% from the measured density (root mean square) in 45 oxide glasses and dense films.", "g_per_cm3": 3.33}, "thermal_conductivity": {"method": "Calculated by the harmonic theory of Allen and Feldman, in r²SCAN+rVV10 without spin, by our plane-wave PAW DFT code. That relaxed the cell's atoms again at its volume, to 0.003 eV/Å, and found its force constants by perturbation theory, at 500 eV and Γ. They were interpolated to 4×4×4 wavevectors, with the long-ranged forces of the Born charges. A mode's diffusivity sums its couplings to the others by the heat flux, and we gave that sum's delta function a Gaussian's standard deviation of 1.6 meV, which is four spacings of the lower half of the modes. The modes have Bose–Einstein statistics, and the structure is frozen at every temperature. Anharmonicity, the long free paths of sound waves, any electrons' heat and a film's interfaces are left out.", "known_error": "It usually reads low, and it failed its check on films. For about 55 bulk oxide glasses at room temperature, it gave a median 0.8 of the measured value, and 0.65 to 1.1 for eight in ten. About a quarter of those were measured as diffusivities, which we multiplied by our own heat capacities. For 19 oxide and nitride films the median was 0.8 too, but that range was 0.5 to 1.6, and it predicted the changes between one laboratory's films no better than assuming none. In–Zn and In–Ga–Zn oxides read 0.45 to 0.75, and no oxide of Hf or Zr could be checked. Other temperatures are nearly unchecked, and the cold values can be much lower still, as Si₃N₄'s was at 100 K.", "at_300_k_w_per_m_k": 0.764, "along_x_y_and_z_at_300_k_w_per_m_k": [0.736, 0.784, 0.772], "by_temperature_w_per_m_k": {"100 K": 0.337, "150 K": 0.49, "200 K": 0.607, "250 K": 0.696, "300 K": 0.764, "400 K": 0.857, "500 K": 0.915, "600 K": 0.952}}, "dielectric_response": {"method": "Perturbation theory in r²SCAN+rVV10 by our DFT code, on a shifted 2×2×2 mesh, with the ions' part from the harmonic modes at Γ. One soft mode can dominate that part in a cell.", "known_error": "These weren't themselves checked against measurements. In 356 oxide cells both constants were a median 2% above those of a method in VASP, whose static constant erred by about 25% against measured oxides. That one was 1.6 to 1.8 times too high for five of nine films with much La or Zr, and only 0.4 to 0.6 of the four highest measured constants, those of Nb₂O₅, SrTa₂O₆, LaLuO₃ and a bismuth borate.", "electronic_dielectric_constant": 3.49, "static_dielectric_constant": 9.62, "mean_born_charges_e": {"Al": 2.57, "N": -2.34, "O": -2.02, "Si": 3.03, "Sr": 2.48}}, "run_times": ["r²SCAN+rVV10 relaxation, perturbation theory with a field and Allen–Feldman sums in our DFT code (98 atoms): 468 s on 16 vCPUs (AMD EPYC)."]}